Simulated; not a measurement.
{"formula": "CaTiN2", "space_group": "Pmmn", "property": "electric field gradients and quadrupole couplings", "method": {"name": "r²SCAN", "program": "dft", "known_error": "In our tests on 74 crystals, 83 quadrupole couplings of various elements lay typically 10% from the measured ones, and within 25% four times in five, though small ones can be far off."}, "notes": ["The gradients are for atoms at rest. Vzz is the tensor's principal value of largest size. A coupling is the size of eQVzz/h, for the isotope's tabulated quadrupole moment Q (Stone, IAEA, INDC(NDS)-0833, 2021). A site's number counts its element's sites in the structure's order."], "caution": "Some of these results are doubtful; see the notes after them.", "values": {"sites": {"Ca": {"Vzz_1e21_V_per_m2": -0.64, "asymmetry": 0.12, "isotope": "43Ca", "quadrupole_coupling_size_MHz": 0.63, "highest_NQR_line_MHz": 0.135}, "Ti": {"Vzz_1e21_V_per_m2": 1.76, "asymmetry": 0.68, "isotope": "49Ti", "quadrupole_coupling_size_MHz": 10.5, "highest_NQR_line_MHz": 2.14}, "N1": {"Vzz_1e21_V_per_m2": -2.72, "asymmetry": 0.02, "Vzz_axis": "along c (towards a neighbouring Ti)", "isotope": "14N", "quadrupole_coupling_size_MHz": 1.35, "highest_NQR_line_MHz": 1.02}, "N2": {"Vzz_1e21_V_per_m2": 1.01, "asymmetry": 0.81, "Vzz_axis": "along c", "isotope": "14N", "quadrupole_coupling_size_MHz": 0.497, "highest_NQR_line_MHz": 0.473}}}, "structure": {"origin_choice": 2, "cell": {"a": 3.633, "b": 3.905, "c": 7.531}, "sites": [["Ca", "2a", 0.25, 0.25, 0.1503], ["Ti", "2a", 0.25, 0.25, 0.5926], ["N", "2a", 0.25, 0.25, 0.8361], ["N", "2b", 0.25, 0.75, 0.5249]], "relaxed_in": "r²SCAN", "starting_structure": "a measured one from the Crystallography Open Database"}, "ground_state": {"method": "r²SCAN", "program": "dft", "energy_above_hull_meV_per_atom": 0, "magnetic_order": "none"}, "notes_on_the_results": {"notes": ["By Löwdin's projections, N1's p orbital along the axis of Vzz holds 1.42 electrons, and the two across it 1.42 each on average; N2's p orbital along the axis of Vzz holds 1.46 electrons, and the two across it 1.42 each on average. These counts move charge from anions to cations, so they compare only between sites with like neighbours, and to about 0.03 electron. So small an imbalance says little about the gradient.", "Where the asymmetry is near 1, Vzz's sign and axis say little.", "The remaining notes are on the crystal's structure and ground state.", "At its size, the gap in r²SCAN is typically 20 to 40% too narrow, by our tests, and can be under half the real one."]}, "run_times": {"this_property": ["r²SCAN single point with electric field gradients (8 atoms, 392 k-points): 5 s on 4 vCPUs (AMD EPYC).", "r²SCAN single point (8 atoms, 392 k-points): 11 s on 4 vCPUs (AMD EPYC).", "Together these used 64 vCPU-seconds."]}}